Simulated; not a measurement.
{"formula": "PtAs2", "space_group": "Pa-3", "property": "sound speeds, the Debye temperature, and rough estimates of the thermal conductivity", "method": {"name": "Christoffel's equation for sound, starting from the crystal as relaxed in r²SCAN", "program": "dft", "run_in": "r²SCAN", "by_quantity": ["Debye temperature, longitudinal speed of sound, transverse speed of sound: r²SCAN, from the elastic constants"], "in_general": "The elastic constants, from strained cells in the ground state's own method, give the speeds and the Debye temperature. Cahill's model gives the conductivity of a glass, and Slack's formula a rough one for the crystal, with no scattering calculated and the anharmonicity guessed from Poisson's ratio. In our test on 51 measured crystals, with r²SCAN's elastic constants, Slack's was typically off by a factor of 2.6, either way. The ground state's own program gives the stresses. Our own scripts fit the elastic constants to them, and apply the published formulas."}, "values": {"longitudinal_sound_speed_of_a_polycrystal_in_km/s": 5.2, "shear_sound_speed_of_a_polycrystal_in_km/s": 3.07, "Debye_mean_of_the_sound_speeds_in_km/s": 3.38, "highest_sound_speed_in_any_direction_in_km/s": 5.61, "lowest_sound_speed_in_any_direction_in_km/s": 2.77, "acoustic_impedance_of_a_polycrystal_in_MRayl": 54.8, "Debye_temperature_from_the_elastic_constants_in_K": 383, "least_lattice_thermal_conductivity_at_300_K_by_Cahill's_model_in_W/(m_K)": 0.83, "lattice_thermal_conductivity_at_300_K_by_Slack's_formula_in_W/(m_K)": 17.3}, "structure": {"cell": {"a": 6.009}, "sites": [["Pt", "4a", 0, 0, 0], ["As", "8c", 0.384, 0.384, 0.384]], "relaxed_in": "r²SCAN", "starting_structure": "a measured one from the Crystallography Open Database"}, "notes_on_the_results": {"notes": ["Sound, from the elastic constants by the DFT code's r²SCAN: in a polycrystal 5.20 km/s lengthwise and 3.07 in shear, from a bulk modulus of 153 GPa, a shear modulus of 99.3 GPa and a density of 10.56 g/cm³. Its acoustic impedance is 54.8 MRayl.", "The three waves' speeds in km/s are 5.61, 2.77 and 2.77 along a. Over all directions they range from 2.77 to 5.61.", "Debye temperature: 383 K, from a mean speed of 3.38 km/s, which is over the single crystal's directions and weights the slowest waves most.", "Cahill's model gives 0.83 W/(m K) at 300 K for the conductivity that its lattice would have as a glass, which is roughly the least that it could have.", "Slack's formula gives 17 W/(m K) at 300 K, for 12 atoms in the primitive cell and a Grüneisen parameter of 1.42, which is only guessed from Poisson's ratio, 0.23. No scattering of phonons was calculated."]}, "run_times": {"this_calculation": ["r²SCAN relaxation in a fixed cell for the elastic constants, 2 runs (12 atoms, 11×11×11 k-mesh, 4 steps): 1.7 to 6.2 min each on 16 vCPUs."]}}